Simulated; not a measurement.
{"formula": "C20H14O2", "space_group": "P-1", "property": "effective masses", "method": {"name": "r²SCAN+rVV10 without spin–orbit coupling or phonons, as the bare bands' conductivity masses, averaged over each edge's carriers at 300 K", "program": "The DFT code and BoltzTraP2 26.3.1"}, "notes": ["A carrier's mass is the harmonic mean over directions.", "The distance to the next band is the least at one k-point, among the states within 0.1 eV of the edge.", "Coordinates of k are in the reciprocal axes of the conventional cell.", "The remaining notes are on the crystal's structure and ground state.", "In a crystal of molecules, the gap in r²SCAN+rVV10 was typically 35 to 45% narrower than by G₀W₀ in our tests."], "caution": "Some of these results are doubtful; see the notes after them.", "structure": {"cell": {"a": 6.359, "b": 7.184, "c": 8.686, "alpha": 68.93, "beta": 82.37, "gamma": 63.92}, "sites": [["C", "2i", 0.0099, 0.1834, 0.1372], ["C", "2i", 0.0321, 0.2068, 0.2852], ["C", "2i", 0.1636, 0.213, 0.0104], ["C", "2i", 0.2087, 0.262, 0.3074], ["C", "2i", 0.2454, 0.2656, 0.4713], ["C", "2i", 0.3407, 0.2658, 0.0328], ["C", "2i", 0.3538, 0.589, 0.3617], ["C", "2i", 0.363, 0.2909, 0.1799], ["C", "2i", 0.3753, 0.3898, 0.4825], ["C", "2i", 0.4787, 0.6972, 0.3788], ["H", "2i", 0.0836, 0.8211, 0.6144], ["H", "2i", 0.1258, 0.862, 0.878], ["H", "2i", 0.1479, 0.1945, 0.8943], ["H", "2i", 0.2342, 0.6616, 0.2568], ["H", "2i", 0.4621, 0.2867, 0.9354], ["H", "2i", 0.463, 0.8519, 0.2863], ["H", "2i", 0.5051, 0.326, 0.1981], ["O", "2i", 0.1784, 0.1618, 0.5972]], "relaxed_in": "r²SCAN+rVV10", "starting_structure": "a measured one from the Crystallography Open Database"}, "values": {"electron_mass_mₑ": 2.2, "electron_masses_by_direction_mₑ": {"at 8° from [111]": 1.2, "at 20° from [10−1]": 2.7, "at 23° from the normal to the ac plane": 5.3}, "electron_density_of_states_mass_mₑ": 2.4, "effective_density_of_conduction_states_at_300_K_per_cm3": 9.4e+19, "conduction_bottom_at": "zone-boundary point k = (0.5, 0.5, 0.5)", "distance_to_the_next_conduction_band_eV": 0.85, "hole_mass_mₑ": 8.5, "hole_masses_by_direction_mₑ": {"at 8° from [110]": 4.8, "at 9° from the normal to the ab plane": 9.2, "at 11° from [1−10]": 27}, "hole_density_of_states_mass_mₑ": 10, "effective_density_of_valence_states_at_300_K_per_cm3": 8.3e+20, "valence_top_at": "near k = (−0.36, 0.33, 0.29)", "distance_to_the_next_valence_band_eV": 0.0}, "ground_state": {"method": "r²SCAN+rVV10", "program": "dft", "energy_above_hull_meV_per_atom": 198, "magnetic_order": "none"}, "notes_on_the_results": {"notes": ["HSE06 puts the valence top near k = (0.25, 0.5, −0.25), so the holes' masses may differ from these.", "The remaining notes are on the crystal's structure and ground state.", "Its volume ends 9% smaller than in the measured structure from which it began. The calculation leaves out thermal and zero-point expansion."], "on_the_method": {"known_error": "We have no test on crystals of molecules or on bands as narrow as its holes', whose masses depend strongly on the functional, and whose real carriers often hop as small polarons."}}, "run_times": {"this_property": ["r²SCAN+rVV10 single point with band energies, 6 runs (36 atoms, 32 k-points): from 5 s (bands at 1 k-point) to 18 s (bands at 295 k-points) on 16 vCPUs (AMD EPYC), summing to 82 s.", "BoltzTraP2, band interpolation and Boltzmann transport (36 atoms, 5 bands, 608 irreducible k-points): 12 s on 4 vCPUs (AMD EPYC).", "Together these used 23 vCPU-minutes."]}}